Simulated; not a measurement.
{"formula": "C5H4N6O4", "space_group": "Pca2_1", "property": "Bader charges", "method": {"name": "r²SCAN+rVV10, with Bader's analysis of the density", "program": "our DFT code", "known_error": "In our tests on over 100 crystals, our DFT code's and VASP's mean charges of an element differed by 0.01 e in the median, and by about 0.3 e at most, in perchlorates, where our DFT code's match a calculation with all the electrons."}, "notes": ["Sites are numbered by element in the order of the structure's list, and are given only where an element's atoms differ by 0.05 e or more.", "A Bader charge is not an oxidation state: in a salt it's usually smaller, and in an alloy it also counts how the atoms share the space.", "Our own script averages the atoms' charges, and gives any maximum of the density on a bond between two like atoms of a non-metal or metalloid to those atoms.", "The remaining notes are on the crystal's structure and ground state.", "In a crystal of molecules, the gap in r²SCAN+rVV10 was typically 35 to 45% narrower than by G₀W₀ in our tests."], "structure": {"cell": {"a": 8.072, "b": 7.252, "c": 13.737}, "sites": [["C", "4a", 0.105, 0.2324, 0], ["C", "4a", 0.1323, 0.9558, 0.1191], ["C", "4a", 0.1395, 0.7553, 0.228], ["C", "4a", 0.1659, 0.0563, 0.0306], ["C", "4a", 0.1701, 0.5972, 0.2922], ["H", "4a", 0.0992, 0.7197, 0.5954], ["H", "4a", 0.0533, 0.5349, 0.3147], ["H", "4a", 0.2346, 0.6422, 0.3579], ["H", "4a", 0.2538, 0.4964, 0.7545], ["O", "4a", 0.0288, 0.8831, 0.2552], ["O", "4a", 0.0551, 0.6017, 0.9771], ["O", "4a", 0.1202, 0.4038, 0.5977], ["O", "4a", 0.2241, 0.1296, 0.3954], ["N", "4a", 0.0048, 0.6627, 0.5525], ["N", "4a", 0.0236, 0.4772, 0.5401], ["N", "4a", 0.0248, 0.0166, 0.1827], ["N", "4a", 0.1737, 0.2756, 0.9169], ["N", "4a", 0.2077, 0.7941, 0.1446], ["N", "4a", 0.2303, 0.9966, 0.4648]], "relaxed_in": "r²SCAN+rVV10", "starting_structure": "a measured one from the Crystallography Open Database"}, "values": {"mean_charges_e": {"C": 0.83, "H": 0.21, "O": -0.51, "N": -0.49}, "charges_of_unlike_sites_e": {"C1": 1.15, "C2": 1.12, "C3": 1.21, "C4": 0.65, "C5": 0.01, "H1": 0.56, "H2": 0.09, "H3": 0.11, "H4": 0.09, "O1": -0.76, "O2": -0.47, "O3": -0.5, "O4": -0.32, "N1": -0.84, "N2": 0.72, "N3": -0.55, "N4": -0.51, "N5": -1.26, "N6": -0.51}, "mean_basin_volumes_Å3": {"C": 7.5, "H": 5.1, "O": 14.5, "N": 12.6}}, "ground_state": {"method": "r²SCAN+rVV10", "program": "our DFT code", "energy_above_hull_meV_per_atom": 594, "magnetic_order": "none"}, "notes_on_the_results": {"notes": ["The basins leave out 5% of the cell, where the density is under 0.001 electrons per bohr³.", "The remaining notes are on the crystal's structure and ground state.", "Its volume ends 5% smaller than in the measured structure from which it began. The calculation leaves out thermal and zero-point expansion."]}, "run_times": {"this_property": ["Our DFT code, r²SCAN+rVV10 single point with Bader charges (76 atoms, 48 k-points): 2.6 min on 16 vCPUs (Intel Xeon)."]}}